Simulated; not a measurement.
{"formula": "BaGeAs2", "space_group": "I-42d", "property": "band gap", "method": {"name": "HSE06, without phonons or spin–orbit coupling, but for the values that name the coupling", "program": "dft", "known_error": "In our tests on 27 semiconductors to which it gave under 1 eV, HSE06 missed the measured gap by 0.2 eV on average."}, "notes": ["HSE06's band edges were sought on its k-mesh, at points where the ground state's bands lie at or near their edges, and where its own levels pointed to a narrower gap. So a place that symmetry doesn't fix is usually taken from those bands, and is only rough.", "Coordinates of k are in the reciprocal axes of the conventional cell."], "values": {"band_gap_eV": 0.55, "gap_type": "indirect", "valence_top_at": "Γ", "conduction_bottom_at": "near k = (0.67, 0, 0)", "least_direct_gap_eV": 1.01, "least_direct_gap_at": "Γ", "band_gap_with_spin_orbit_eV": 0.53}, "structure": {"cell": {"a": 7.458, "c": 8.034}, "sites": [["Ba", "4a", 0, 0, 0], ["Ge", "4b", 0, 0, 0.5], ["As", "8d", 0.3405, 0.25, 0.125]], "relaxed_in": "r²SCAN+rVV10", "starting_structure": "a calculated one from the Alexandria database"}, "ground_state": {"method": "r²SCAN+rVV10", "program": "dft", "energy_above_hull_meV_per_atom": 43, "band_gap_eV": 0.29, "magnetic_order": "none"}, "notes_on_the_results": {"notes": ["The gap with spin–orbit coupling is HSE06's, less the 0.02 eV that the coupling takes from the gap in r²SCAN on this structure."]}, "run_times": {"this_property": ["HSE06 single point with band energies (8 atoms, 4×4×4 k-mesh, bands at 1 k-point): 41 s on 16 vCPUs (Intel Xeon).", "r²SCAN single point, 2 runs (8 atoms): 12 s (45 k-points) and 29 s (192 k-points) on 4 vCPUs (Intel Xeon).", "r²SCAN single point with band energies, 3 runs (8 atoms, 5×5×5 k-mesh): from 21 s (bands at 10 k-points) to 33 s (bands at 59 k-points) on 4 vCPUs (Intel Xeon), summing to 77 s.", "r²SCAN+SOC single point with band energies (8 atoms, 4×4×4 k-mesh, with a search for the band edges over many further k-points): 41 s on 16 vCPUs (Intel Xeon).", "Together these used 30 vCPU-minutes.", "Of these, the runs added for a study of the band edges with spin–orbit coupling (methods run: r²SCAN, r²SCAN+SOC) used 19 vCPU-minutes.", "A calculation may also rest on runs that weren't added for it."]}}